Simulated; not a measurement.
{"formula": "Sc4SbTe2Se", "space_group": "P2/m", "property": "Bader charges", "method": {"name": "r²SCAN, with Bader's analysis of the density", "program": "our DFT code", "known_error": "In our tests on over 100 crystals, our DFT code's and VASP's mean charges of an element differed by 0.01 e in the median, and by about 0.3 e at most, in perchlorates, where our DFT code's match a calculation with all the electrons."}, "notes": ["Sites are numbered by element in the order of the structure's list, and are given only where an element's atoms differ by 0.05 e or more.", "A Bader charge is not an oxidation state: in a salt it's usually smaller, and in an alloy it also counts how the atoms share the space.", "Our own script averages the atoms' charges, and gives any maximum of the density on a bond between two like atoms of a non-metal or metalloid to those atoms.", "Electrons between the atoms, as in an electride, count as an atom's unless the density has a maximum there.", "The values leave out spin–orbit coupling."], "structure": {"cell": {"a": 7.073, "b": 4.074, "c": 7.126, "beta": 109.24}, "sites": [["Sc", "2m", 0.2727, 0, 0.7804], ["Sc", "2n", 0.2561, 0.5, 0.2281], ["Sb", "1a", 0, 0, 0], ["Te", "1f", 0, 0.5, 0.5], ["Te", "1g", 0.5, 0, 0.5], ["Se", "1e", 0.5, 0.5, 0]], "relaxed_in": "r²SCAN", "starting_structure": "a calculated one from the Alexandria database"}, "values": {"mean_charges_e": {"Sc": 1.55, "Sb": -1.76, "Te": -1.39, "Se": -1.67}, "charges_of_unlike_sites_e": {"Te1": -1.34, "Te2": -1.43}, "mean_basin_volumes_Å3": {"Sc": 12.3, "Sb": 37.3, "Te": 38.2, "Se": 30.9}}, "ground_state": {"method": "r²SCAN", "program": "our DFT code", "energy_above_hull_meV_per_atom": 60, "magnetic_order": "none"}, "run_times": {"this_property": ["Our DFT code, r²SCAN single point with Bader charges (8 atoms, 432 k-points): 15 s on 16 vCPUs (AMD EPYC)."]}}